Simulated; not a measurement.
{"formula": "Cd(NH3)2Cl2", "space_group": "C2/m", "property": "effective masses", "method": {"name": "r²SCAN+rVV10 without spin–orbit coupling or phonons, as the bare bands' conductivity masses, averaged over each edge's carriers at 300 K", "program": "Our DFT code and BoltzTraP2 26.3.1", "known_error": "In our tests against HSE06 with spin–orbit coupling, r²SCAN's mean masses were 8% off for the electrons of 12 semiconductors and 13% off for the holes of nine, which were mostly too light."}, "notes": ["A carrier's mass is the harmonic mean over directions.", "The distance to the next band is the least at one k-point, among the states within 0.1 eV of the edge.", "Coordinates of k are in the reciprocal axes of the conventional cell.", "The remaining notes are on the crystal's structure and ground state.", "The gap in r²SCAN+rVV10 is typically 20 to 30% too narrow, by our tests."], "values": {"electron_mass_mₑ": 0.39, "electron_masses_by_direction_mₑ": {"at 29° from [101]": 0.37, "across that direction": 0.4}, "electron_density_of_states_mass_mₑ": 0.39, "effective_density_of_conduction_states_at_300_K_per_cm3": 6e+18, "conduction_bottom_at": "Γ", "distance_to_the_next_conduction_band_eV": 2.43, "hole_mass_mₑ": 2.0, "hole_masses_by_direction_mₑ": {"at 14° from [101]": 1.6, "along b": 1.8, "at 25° from [10−1]": 3.3}, "hole_density_of_states_mass_mₑ": 2.7, "effective_density_of_valence_states_at_300_K_per_cm3": 1.1e+20, "valence_top_at": "zone-boundary point k = (1, 0, −0.5)", "distance_to_the_next_valence_band_eV": 0.36}, "structure": {"cell": {"a": 8.189, "b": 8.062, "c": 3.946, "beta": 90.28}, "sites": [["Cd", "2a", 0, 0, 0], ["N", "4i", 0.2752, 0, 0.0131], ["H", "4i", 0.327, 0, 0.7796], ["H", "8j", 0.1801, 0.3987, 0.8623], ["Cl", "4h", 0, 0.2314, 0.5]], "relaxed_in": "r²SCAN+rVV10", "starting_structure": "a calculated one from the Materials Project"}, "ground_state": {"method": "r²SCAN+rVV10", "program": "our DFT code", "energy_above_hull_meV_per_atom": 0, "magnetic_order": "none"}, "repeats": [{"of": "a calculation of effective masses", "report": ["Carrier masses, on the structure that our DFT code relaxed, by BoltzTraP2 on VASP's bands in r²SCAN+rVV10 without spin–orbit coupling, whose gap is 4.13 eV. They are averaged over the carriers in all of a band edge's valleys at 300 K, with one relaxation time. Below, k is in the reciprocal axes of the conventional cell.", "Electrons, whose edge lies at Γ: 0.37 mₑ at 29° from [101] and 0.40 across that direction, with a harmonic mean of 0.39. Their density-of-states mass, with all bands and valleys, is 0.39 mₑ. At the edge's own wavevector, the next band lies 2.53 eV higher. Among the states within 0.1 eV of the edge, that vertical distance falls to about 2.43 eV.", "Holes, whose edge lies at the zone-boundary point k = (1, 0, −0.5): 1.56 mₑ at 14° from [101], 1.74 along b and 3.30 at 25° from [10−1], with a harmonic mean of 1.98. Their density-of-states mass, with all bands and valleys, is 2.71 mₑ. At the edge's own wavevector, the next band lies 0.55 eV lower. Among the states within 0.1 eV of the edge, that vertical distance falls to about 0.37 eV.", "Each run chooses its own uniform k-mesh, which here has 384 points, so part of any difference from another run may be the mesh's."], "run_times": {"this_calculation": ["BoltzTraP2, band interpolation and Boltzmann transport (11 atoms, 4 bands, 639 irreducible k-points): 7 s on 4 vCPUs (Intel Xeon)."]}}], "notes_on_the_results": {"notes": ["The remaining notes are on the crystal's structure and ground state.", "The crystal's relaxation began in space group C2 with 11 atoms in the primitive cell, and ended within 0.03 Å of the higher symmetry of space group C2/m."]}, "run_times": {"this_property": ["Our DFT code, r²SCAN+rVV10 single point with band energies, 5 runs (11 atoms, 64 k-points): from 5 s (bands at 114 k-points) to 13 s (bands at 320 k-points) on 16 vCPUs, summing to 46 s.", "BoltzTraP2, band interpolation and Boltzmann transport (11 atoms, 4 bands, 631 irreducible k-points): 8 s on 4 vCPUs (Intel Xeon).", "Together these used 13 vCPU-minutes."]}}